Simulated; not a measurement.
{"formula": "CaGa4", "space_group": "I4/mmm", "property": "surface energy and work function", "of": {"face": "(1 1 2)", "termination": "Ga, with CaGa2 at 0.61 Å beneath it as cut"}, "method": {"name": "r²SCAN on a slab", "program": "dft", "known_error": "In our r²SCAN tests, work functions were 0.2 eV too low on average and up to 0.7 (37 faces of 16 crystals), and five elements' mean surface energies within 21% of measurement; compounds' are untested."}, "notes": ["The surface stress is rough: in our test on one face of a metal, it went from 0.8 to 1.9 N/m with the mesh and the thickness.", "The cut breaks 21.4 Ca–Ga (3.29 to 3.42 Å) and 16.0 Ga–Ga (2.59 to 3.06 Å) bonds per nm², for the two new faces together.", "The slab is bare and stoichiometric. A learned potential (PET-OMat) chose its cut and starting positions, from which r²SCAN relaxed it. A reconstruction may have been missed, and no other thickness was tried."], "structure": {"cell": {"a": 4.321, "c": 10.627}, "sites": [["Ca", "2a", 0, 0, 0], ["Ga", "4d", 0, 0.5, 0.25], ["Ga", "4e", 0, 0, 0.385]], "relaxed_in": "r²SCAN", "starting_structure": "a calculated one from the Materials Project", "slab": {"atoms": 30, "thickness_A": 15.9, "surface_cell": {"a": 6.13, "b": 6.11, "gamma": 90.0}}}, "values": {"surface_energy_J_per_m2": 0.61, "work_function_eV": 3.94, "tensile_surface_stress_averaged_over_directions_N_per_m": 2.6, "outer_atoms_move_out_from_slab_middle_A": {"Ga": -0.12}}, "ground_state": {"method": "r²SCAN", "program": "dft", "energy_above_hull_meV_per_atom": 0, "magnetic_order": "none"}, "run_times": {"this_property": ["The learned potential PET-OMat, first guess at the structure, which DFT may not use (5 atoms): 7 s on 4 vCPUs (AMD EPYC).", "The learned potential PET-OMat, screening and relaxations of candidate slabs, 3 runs (at most 112 atoms): from 41 s (1 face) to 2.9 min (12 faces) on 16 vCPUs (Intel Xeon), summing to 4.8 min.", "r²SCAN relaxation in a fixed cell, 5 runs (cell with vacuum): from 40 s (30 atoms, 36 k-points, 5 steps) to 63 s (40 atoms, 36 k-points, 5 steps) on 16 vCPUs (AMD EPYC), summing to 4.2 min.", "r²SCAN single point, 7 runs: from 10 s (10 atoms, 1,105 k-points) to 55 s (40 atoms, 65 k-points, cell with vacuum) on 16 vCPUs (AMD EPYC), summing to 4.1 min.", "r²SCAN single point, 3 runs (5 atoms): from 17 s (13×13×13 k-mesh) to 60 s (2,025 k-points) on 4 vCPUs (AMD EPYC), summing to 2.1 min.", "Together these used 3.6 vCPU-hours.", "These runs were for 5 cuts of its faces together."]}}